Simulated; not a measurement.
{"formula": "CaTa6C3S6", "space_group": "C2/m", "property": "optical response and colour of a metal", "method": {"name": "r²SCAN", "program": "dft", "known_error": "In our tests on 21 metals, its reflectance near 633 nm missed the measured one by 4 percentage points in the median, but by 19 to 28 in copper, TiN and AuAl₂, and in an earlier test by 38 in VN."}, "notes": ["The spectrum is that of independent particles, without local fields or spin–orbit coupling. The free electrons' damping isn't calculated, but taken as 0.1 eV. The transitions between bands are smeared by 0.1 eV, and their lifetimes, which would smooth peaks and dips, are left out.", "A reflectance is a flat surface's at normal incidence, and the colour is that of its mirror reflection in daylight. They and ε are means over polarisations. The film is free-standing and has that mean ε, and the sunlight is AM1.5G. The sphere is far smaller than the wavelength, and a value for a range is a mean over photon energy. The dip is the lowest clear local minimum from 390 to 750 nm, and its place is only rough.", "The lowest plasmon is taken as the first energy at which ε₁ rises through zero with an ε₂ under 2, or under 5 if that zero is sharp. The strongest peak of energy loss can lie far higher."], "values": {"unscreened_plasma_energy_of_free_electrons_eV": 4.07, "least_unscreened_plasma_energy_over_polarisations_eV": 0.57, "polarisation_of_plasmon_and_onset": "in the direction in which the crystal conducts best", "lowest_plasmon_eV": 1.78, "interband_onset_eV": null, "width_of_clear_window_above_plasmon_eV": 0.0, "reflectance_percent": {"450 nm": 36, "550 nm": 28, "633 nm": 25, "650 nm": 24}, "permittivity_at_633_nm": {"ε1": 7.2, "ε2": 3.2}, "dip_in_reflectance": {"wavelength_nm": 670, "reflectance_percent": 24}, "interband_ε2": {"0.5 eV": 11, "0.75 eV": 13, "1 eV": 7.6, "1.25 eV": 3.0, "1.5 eV": 1.9, "2 eV": 3.2, "3 eV": 9.6, "5 eV": 10}, "colour_CIELAB": {"L*": 61, "a*": -2, "b*": -9, "C*": 9}, "sunlight_absorbed_by_an_opaque_piece_percent": 54, "daylight_through_a_10_nm_film_percent": 58, "width_of_hyperbolic_range_eV": 1.35, "absorption_of_a_small_sphere_in_water_um2_per_um3": {"400 to 700 nm": 13, "700 to 1350 nm": 14}, "mean_interband_ε2_from_800_to_2500_nm": 7.4}, "structure": {"cell": {"a": 5.753, "b": 9.983, "c": 9.734, "beta": 101.36}, "sites": [["Ca", "2a", 0, 0, 0], ["Ta", "4i", 0.1269, 0, 0.382], ["Ta", "8j", 0.1269, 0.3334, 0.3814], ["C", "2d", 0, 0.5, 0.5], ["C", "4h", 0, 0.1671, 0.5], ["S", "4i", 0.2667, 0, 0.7894], ["S", "8j", 0.2382, 0.1683, 0.2109]], "relaxed_in": "r²SCAN", "starting_structure": "a guess, made by putting other elements into another crystal's structure, and relaxing or resizing it with learned potentials"}, "ground_state": {"method": "r²SCAN", "program": "dft", "energy_above_hull_meV_per_atom": 0, "magnetic_order": "none"}, "notes_on_the_results": {"notes": ["The free electrons' plasma energy is 4.07 eV (5.0 along b, 5.0 along a and 0.6 perpendicular to the ab plane). The plasmon is given for light polarised in the direction in which the crystal conducts best. With the transitions between bands, the lowest plasmon lies at 1.78 eV, where that polarisation's ε₁ rises through zero and ε₂, with the free electrons' part, is 2.6. With such a loss a zero counts only if its width is under a fifth of its energy, and this one's width is 0.28 eV, which depends on the assumed damping.", "Up to 8 eV, the mean ε₂ of the transitions between bands has local peaks of 10 at 3.2 eV and 11 at 5.2 eV. For light polarised in the direction in which the crystal conducts best, the ε₂ of the transitions between bands is already over 1 at 0.3 eV, the lowest energy that is looked at, so no onset is given. It is over 1 at the plasmon, so no clear window, in which it would stay under 1, opens there.", "At 633 nm, by axis, ε is 2.5 + 3.7i along a, 2.5 + 3.8i along b and 17 + 2.2i perpendicular to the ab plane. Depending on the polarisation, the reflectance runs from 19 to 37%, a contrast of 18 points.", "Between 0.5 and 5 eV, a small sphere of it in water absorbs with its most prominent peak at 1.62 eV, where its cross-section for each volume is 43 μm² per μm³ and ε is −3.3 + 2.6i for the polarisation that absorbs most. The sphere's plasmon needs ε₁ near −3.5 and a small ε₂.", "From 0.3 eV, the lowest energy that is looked at, to 1.65 eV the crystal is hyperbolic: ε₁ is negative for one polarisation and positive for another, and in both larger in size than ε₂. The loss matters least at 0.43 eV, where ε is −125 + 45i along b and 11 + 0.74i perpendicular to the ab plane. Its upper end is set by the negative ε₁, and just beyond it ε is −2.4 + 2.6i along a."]}, "run_times": {"this_property": ["r²SCAN single point with independent-particle optics (16 atoms, 245 k-points, 185 bands, k·p interpolation between the k-points): 1.7 min on 16 vCPUs (AMD EPYC)."]}}